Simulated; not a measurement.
{"series": "Loss of NHMe2 from Ga(NHMe2)Z3 as a neutral molecule, in the gas", "what_changes": "the ligand Z, which stays", "about": "These values are gathered from the members' own records, and the series may have further members that aren't given here. A pair of members is compared in the methods that have both. The methods disagree on it if two put it in opposite orders, each by more than any stated margin, and it's otherwise too close to tell if one is within that margin. Signs are counted likewise. A percentage is null where the mean size is within the margin. Agreement between methods doesn't show that they're right.", "quantities": [{"quantity": "the reaction's enthalpy at 298 K, in kJ/mol", "methods_and_checks": ["Single points, in Gaussian bases, on PBE0-D3(BJ) structures, with shared vibrational and spin–orbit terms. CCSD(T) is in a triple-zeta basis, with MP2's correction to quadruple zeta. A member may never have been made. The check that follows covers only the members that are marked as within it. On 25 measured binding enthalpies of neutral ligands (mostly CO on transition metals, and amines and ethers on group 13), ωB97M-V is off by a mean of 13 kJ/mol (12%), and misses the marks that were set beforehand."], "members": [{"member": "GaH3(NHMe2) (Z = H)", "note": "It's within the check.", "ωB97M-V": 102.3, "PBE0-D3(BJ)": 103.8, "r²SCAN-D4": 109.3, "ωB97M(2)": 107.6, "CCSD(T)": 109.3}, {"member": "GaMe3(NHMe2) (Z = Me)", "note": "It's within the check.", "ωB97M-V": 84.5, "PBE0-D3(BJ)": 81.9, "r²SCAN-D4": 86.0, "ωB97M(2)": 87.9, "CCSD(T)": 90.8}, {"member": "GaEt3(NHMe2) (Z = Et)", "note": "It's within the check.", "ωB97M-V": 86.0, "PBE0-D3(BJ)": 82.2, "r²SCAN-D4": 85.5, "ωB97M(2)": 88.6, "CCSD(T)": 91.4}, {"member": "GaF3(NHMe2) (Z = F)", "note": "It's within the check.", "ωB97M-V": 176.0, "PBE0-D3(BJ)": 172.7, "r²SCAN-D4": 179.3, "ωB97M(2)": 178.9, "CCSD(T)": 183.3}, {"member": "GaCl3(NHMe2) (Z = Cl)", "note": "It's within the check.", "ωB97M-V": 156.6, "PBE0-D3(BJ)": 154.3, "r²SCAN-D4": 156.4, "ωB97M(2)": 160.6, "CCSD(T)": 161.7}, {"member": "GaBr3(NHMe2) (Z = Br)", "note": "It's within the check.", "ωB97M-V": 148.7, "PBE0-D3(BJ)": 146.4, "r²SCAN-D4": 146.2, "ωB97M(2)": 153.3, "CCSD(T)": 156.2}], "agreement": {"margin": 4.0, "all methods": {"on_each_member's_sign": {"agree": 6, "disagree": 0}, "on_each_pair's_order": {"agree": 14, "disagree": 0, "too_close_to_tell": 1}}, "PBE0-D3(BJ) against ωB97M-V": {"on_each_member's_sign": {"agree": 6, "disagree": 0}, "on_each_pair's_order": {"agree": 14, "disagree": 0, "too_close_to_tell": 1}, "mean_difference": -2.13, "mean_absolute_difference_as_percent_of_the_mean_size": 2.1, "mean_absolute_difference_in_changes_between_members_as_percent_of_their_mean_size": 4.2}, "r²SCAN-D4 against ωB97M-V": {"on_each_member's_sign": {"agree": 6, "disagree": 0}, "on_each_pair's_order": {"agree": 14, "disagree": 0, "too_close_to_tell": 1}, "mean_difference": 1.43, "mean_absolute_difference_as_percent_of_the_mean_size": 2.0, "mean_absolute_difference_in_changes_between_members_as_percent_of_their_mean_size": 8.5}, "ωB97M(2) against ωB97M-V": {"on_each_member's_sign": {"agree": 6, "disagree": 0}, "on_each_pair's_order": {"agree": 14, "disagree": 0, "too_close_to_tell": 1}, "mean_difference": 3.8, "mean_absolute_difference_as_percent_of_the_mean_size": 3.0, "mean_absolute_difference_in_changes_between_members_as_percent_of_their_mean_size": 2.7}, "CCSD(T) against ωB97M-V": {"on_each_member's_sign": {"agree": 6, "disagree": 0}, "on_each_pair's_order": {"agree": 14, "disagree": 0, "too_close_to_tell": 1}, "mean_difference": 6.43, "mean_absolute_difference_as_percent_of_the_mean_size": 5.1, "mean_absolute_difference_in_changes_between_members_as_percent_of_their_mean_size": 2.6}}}, {"quantity": "the length of the bond that breaks, in Å", "methods_and_checks": ["Relaxed in PBE0-D3(BJ), in the DFT code. On 33 measured gas-phase bond lengths, PBE0-D3(BJ) is off by a mean of 0.009 Å (0.5%), and passes the marks that were set beforehand."], "members": [{"member": "GaH3(NHMe2) (Z = H)", "PBE0-D3(BJ)": 2.127}, {"member": "GaMe3(NHMe2) (Z = Me)", "PBE0-D3(BJ)": 2.177}, {"member": "GaEt3(NHMe2) (Z = Et)", "PBE0-D3(BJ)": 2.174}, {"member": "GaF3(NHMe2) (Z = F)", "PBE0-D3(BJ)": 2.028}, {"member": "GaCl3(NHMe2) (Z = Cl)", "PBE0-D3(BJ)": 2.049}, {"member": "GaBr3(NHMe2) (Z = Br)", "PBE0-D3(BJ)": 2.059}]}]}